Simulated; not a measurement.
{"material": "monolayer GaS on TiSe₂", "family": "contacts to monolayer semiconductors", "design": {"channel": "GaS", "contact": "TiSe2", "face": null}, "system": "monolayer GaS on TiSe₂", "channel": "GaS", "contact": "TiSe₂", "contact_structure": "1T", "contact_face": "(0001)", "method": "One unstrained sheet on a slab of the contact, relaxed in r²SCAN+rVV10 by our DFT code, with 0.1 eV of Gaussian smearing, from a structure that the learned potential PET-MAD had chosen and relaxed. The free sheet's HSE06 band edges, with spin–orbit shifts from r²SCAN in VASP, are placed by the electrostatic potential at the sheet's innermost atoms. The values are the cells' weighted mean.", "check_against_measurements": {"summary": "Against published spectra of 18 monolayers on clean conductors (such as those of Bruix et al.), hole barriers were 0.20 eV off (root mean square, and 0.64 at worst), and the change from one channel to another 0.13 eV off, while three monolayer transistors' electron barriers (Xing et al. and Liu et al.) were 0.16 to 0.63 eV under the calculated ones. The change from one contact to another is much less sure: in those spectra it was 0.23 eV off, no better than predicting no change (0.20), and in devices, mostly of thicker flakes that were calculated as one sheet, it was 0.34 eV off against 0.42, a gain that rests on one laboratory's series, with only 5 of 14 large calculated changes measured at half their size or more. One more measured contact gave no result, as its relaxation didn't settle. A later comparison, with one spectrum each of MoSSe, WSSe, PtTe₂, phosphorene, arsenene and PbI₂ (such as that of Sakano et al.), was worse: their hole barriers were 0.38 eV off (0.73 for phosphorene), and a change of channel 0.41 eV, against 0.73 for predicting none. Beyond those, only the dichalcogenides of Mo and W, PtSe₂, InSe and GaSe were compared. The other properties, the metallic compounds and most of the other contacts weren't.", "properties": {"electron barrier": {"bar": "missed, with an error of 0.23 eV in a change of contact in spectra, against 0.20 for predicting no change, though it met the bar in devices and, over all the spectra, for a change of channel", "least_change_taken_as_resolved": "0.45 eV"}, "hole barrier": {"bar": "missed, with an error of 0.23 eV in a change of contact in spectra, against 0.20 for predicting no change, though it met the bar in devices and, over all the spectra, for a change of channel", "least_change_taken_as_resolved": "0.45 eV"}}, "failed": {"a barrier's change between two contacts, against spectra": "an error in a change of 0.23 eV, against a bar of 0.40 and 0.20 for predicting no change, though it beat that against devices"}}, "limits": "This is an ideal, clean and static contact to an undoped sheet, unlike a metal that is evaporated straight onto one. The free sheet's edges are moved rigidly, which leaves out the contact's screening of the gap and the mixing of their states. Barriers read from transistors can be far lower. Only pure Fe, Co and Ni have spin, and no charge density wave is looked for, though a contact's free top layer can relax into one. The sheet can shift one thin slab's work function by up to about 0.3 eV.", "definitions": "The electron barrier is the sheet's conduction edge less the Fermi level, and the hole barrier the Fermi level less its valence edge. The spacing is between the two facing planes of atoms. The work of separation parts the two without letting either relax.", "free_sheet": {"structure": "GaSe type", "lattice_A": [3.576, 3.576], "ionisation_energy_eV": 6.808, "electron_affinity_eV": 3.534}, "values": {"electron_barrier_eV": 1.845, "hole_barrier_eV": 1.43, "work_function_of_slab_underside_eV": 5.523, "vacuum_level_change_on_adding_sheet_eV": -0.142, "rigid_work_of_separation_J_per_m2": 0.273, "spacing_between_outer_planes_A": 3.238}, "cells": [{"contact_thickness": "2 layers", "contact_strains": [0.0089, 0.0089], "area_A2": 11.07, "weight": 0.775, "values": {"electron_barrier_eV": 1.873, "hole_barrier_eV": 1.401, "work_function_of_slab_underside_eV": 5.556, "vacuum_level_change_on_adding_sheet_eV": -0.146, "rigid_work_of_separation_J_per_m2": 0.282, "spacing_between_outer_planes_A": 3.178}, "largest_force_eV_per_A": 0.036, "structure_from_learned_potential": {"cell_A": [[3.576, 0.0, 0.0], [-1.788, 3.097, 0.0], [0.0, 0.0, 30.954]], "symbols": ["Ga", "Ga", "S", "S", "Se", "Ti", "Se", "Se", "Ti", "Se"], "positions_A": [[-0.01, 0.038, 22.87], [-0.014, 0.041, 20.418], [-0.011, 2.104, 23.954], [-0.015, 2.106, 19.341], [0.006, 0.044, 16.139], [1.79, 1.042, 14.628], [0.008, 2.105, 13.115], [0.0, 0.0, 10.024], [1.788, 1.032, 8.51], [0.0, 2.065, 7.0]]}, "structure_after_dft": {"cell_A": [[3.576, 0.0, 0.0], [-1.788, 3.097, 0.0], [0.0, 0.0, 30.954]], "symbols": ["Ga", "Ga", "S", "S", "Se", "Ti", "Se", "Se", "Ti", "Se"], "positions_A": [[-0.011, 0.038, 22.833], [-0.01, 0.038, 20.398], [-0.011, 2.102, 23.907], [-0.01, 2.102, 19.324], [0.001, 0.029, 16.146], [1.792, 1.07, 14.633], [0.002, 2.088, 13.122], [0.0, 0.0, 10.053], [1.788, 1.032, 8.546], [0.0, 2.065, 7.028]]}}, {"contact_thickness": "2 layers", "contact_strains": [-0.0307, -0.0307], "area_A2": 132.89, "weight": 0.225, "values": {"electron_barrier_eV": 1.745, "hole_barrier_eV": 1.529, "work_function_of_slab_underside_eV": 5.41, "vacuum_level_change_on_adding_sheet_eV": -0.128, "rigid_work_of_separation_J_per_m2": 0.239, "spacing_between_outer_planes_A": 3.446}, "largest_force_eV_per_A": 0.021, "structure_from_learned_potential": {"cell_A": [[0.0, 12.387, 0.0], [-10.728, -6.194, 0.0], [0.0, 0.0, 31.471]], "symbols": ["Ga", "Ga", "S", "S", "Ga", "Ga", "S", "S", "Ga", "Ga", "S", "S", "Ga", "Ga", "S", "S", "Ga", "Ga", "S", "S", "Ga", "Ga", "S", "S", "Ga", "Ga", "S", "S", "Ga", "Ga", "S", "S", "Ga", "Ga", "S", "S", "Ga", "Ga", "S", "S", "Ga", "Ga", "S", "S", "Ga", "Ga", "S", "S", "Se", "Se", "Se", "Se", "Se", "Se", "Se", "Se", "Se", "Se", "Se", "Se", "Se", "Ti", "Ti", "Ti", "Ti", "Ti", "Ti", "Ti", "Ti", "Ti", "Ti", "Ti", "Ti", "Ti", "Se", "Se", "Se", "Se", "Se", "Se", "Se", "Se", "Se", "Se", "Se", "Se", "Se", "Se", "Se", "Se", "Se", "Se", "Se", "Se", "Se", "Se", "Se", "Se", "Se", "Se", "Ti", "Ti", "Ti", "Ti", "Ti", "Ti", "Ti", "Ti", "Ti", "Ti", "Ti", "Ti", "Ti", "Se", "Se", "Se", "Se", "Se", "Se", "Se", "Se", "Se", "Se", "Se", "Se", "Se"], "positions_A": [[-13.111, 3.052, 23.383], [-13.113, 3.061, 20.934], [-13.114, 5.116, 24.468], [-13.118, 5.127, 19.852], [-9.542, 3.051, 23.383], [-9.549, 3.051, 20.933], [-9.54, 5.115, 24.468], [-9.538, 5.112, 19.849], [-11.326, 6.144, 23.382], [-11.325, 6.146, 20.932], [-11.334, 8.211, 24.463], [-11.322, 8.207, 19.852], [-13.115, 9.243, 23.372], [-13.116, 9.246, 20.92], [-13.117, 11.307, 24.456], [-13.117, 11.309, 19.838], [-7.752, 6.143, 23.384], [-7.75, 6.138, 20.936], [-7.752, 8.209, 24.47], [-7.744, 8.21, 19.878], [-9.541, 9.24, 23.391], [-9.542, 9.237, 20.944], [-9.545, 11.309, 24.468], [-9.546, 11.301, 19.874], [-11.329, 12.342, 23.379], [-11.339, 12.345, 20.929], [-11.328, 14.405, 24.467], [-11.335, 14.41, 19.846], [-4.174, 6.146, 23.373], [-4.175, 6.149, 20.922], [-4.17, 8.208, 24.464], [-4.174, 8.226, 19.862], [-5.962, 9.243, 23.395], [-5.96, 9.248, 20.95], [-5.962, 11.312, 24.47], [-5.972, 11.317, 19.886], [-7.754, 12.343, 23.395], [-7.764, 12.346, 20.95], [-7.752, 14.412, 24.468], [-7.766, 14.402, 19.858], [-4.172, 12.342, 23.386], [-4.173, 12.352, 20.939], [-4.176, 14.411, 24.458], [-4.184, 14.41, 19.848], [-5.966, 15.439, 23.377], [-5.971, 15.44, 20.926], [-5.96, 17.503, 24.46], [-5.963, 17.505, 19.845], [-0.005, -0.002, 16.448], [-0.822, 3.338, 16.43], [-3.303, 0.935, 16.433], [-5.78, -1.45, 16.396], [-8.259, -3.807, 16.403], [-1.651, 6.662, 16.438], [-4.13, 4.278, 16.436], [-6.592, 1.888, 16.424], [-9.064, -0.481, 16.408], [-2.486, 9.985, 16.439], [-4.969, 7.611, 16.415], [-7.433, 5.238, 16.436], [-9.896, 2.848, 16.449], [-1.38, 1.412, 14.877], [-2.207, 4.746, 14.871], [-4.676, 2.362, 14.866], [-7.15, -0.018, 14.839], [-9.635, -2.395, 14.844], [-3.031, 8.074, 14.868], [-5.508, 5.694, 14.863], [-7.979, 3.316, 14.877], [-10.456, 0.937, 14.87], [-3.849, -0.977, 14.858], [-6.333, -3.358, 14.832], [-8.812, 6.651, 14.868], [-0.554, 10.461, 14.892], [-1.916, -0.489, 13.308], [-2.748, 2.849, 13.304], [-5.215, 0.468, 13.288], [-7.706, -1.914, 13.274], [-10.186, -4.302, 13.297], [-3.578, 6.181, 13.3], [-6.055, 3.797, 13.301], [-8.532, 1.43, 13.296], [-0.284, 5.241, 13.295], [-4.393, 9.513, 13.287], [-6.886, 7.123, 13.288], [-9.359, 4.75, 13.312], [-1.1, 8.572, 13.31], [0.0, 0.0, 10.131], [-0.825, 3.335, 10.131], [-3.301, 0.953, 10.131], [-5.776, -1.429, 10.131], [-8.252, -3.812, 10.131], [-1.65, 6.67, 10.131], [-4.126, 4.288, 10.131], [-6.602, 1.906, 10.131], [-9.077, -0.476, 10.131], [-2.476, 10.005, 10.131], [-4.951, 7.623, 10.131], [-7.427, 5.241, 10.131], [-9.903, 2.859, 10.131], [-1.375, 1.429, 8.564], [-2.201, 4.764, 8.564], [-4.676, 2.382, 8.564], [-7.152, 0.0, 8.564], [-9.628, -2.382, 8.564], [-3.026, 8.099, 8.564], [-5.501, 5.717, 8.564], [-7.977, 3.335, 8.564], [-10.453, 0.953, 8.564], [-3.851, -0.953, 8.564], [-6.327, -3.335, 8.564], [-8.802, 6.67, 8.564], [-0.55, 10.482, 8.564], [-1.926, -0.476, 7.0], [-2.751, 2.859, 7.0], [-5.226, 0.476, 7.0], [-7.702, -1.906, 7.0], [-10.178, -4.288, 7.0], [-3.576, 6.194, 7.0], [-6.052, 3.812, 7.0], [-8.527, 1.429, 7.0], [-0.275, 5.241, 7.0], [-4.401, 9.529, 7.0], [-6.877, 7.147, 7.0], [-9.352, 4.764, 7.0], [-1.1, 8.576, 7.0]]}, "structure_after_dft": {"cell_A": [[0.0, 12.387, 0.0], [-10.728, -6.194, 0.0], [0.0, 0.0, 31.471]], "symbols": ["Ga", "Ga", "S", "S", "Ga", "Ga", "S", "S", "Ga", "Ga", "S", "S", "Ga", "Ga", "S", "S", "Ga", "Ga", "S", "S", "Ga", "Ga", "S", "S", "Ga", "Ga", "S", "S", "Ga", "Ga", "S", "S", "Ga", "Ga", "S", "S", "Ga", "Ga", "S", "S", "Ga", "Ga", "S", "S", "Ga", "Ga", "S", "S", "Se", "Se", "Se", "Se", "Se", "Se", "Se", "Se", "Se", "Se", "Se", "Se", "Se", "Ti", "Ti", "Ti", "Ti", "Ti", "Ti", "Ti", "Ti", "Ti", "Ti", "Ti", "Ti", "Ti", "Se", "Se", "Se", "Se", "Se", "Se", "Se", "Se", "Se", "Se", "Se", "Se", "Se", "Se", "Se", "Se", "Se", "Se", "Se", "Se", "Se", "Se", "Se", "Se", "Se", "Se", "Ti", "Ti", "Ti", "Ti", "Ti", "Ti", "Ti", "Ti", "Ti", "Ti", "Ti", "Ti", "Ti", "Se", "Se", "Se", "Se", "Se", "Se", "Se", "Se", "Se", "Se", "Se", "Se", "Se"], "positions_A": [[-13.113, 3.053, 23.358], [-13.11, 3.058, 20.92], [-13.115, 5.116, 24.434], [-13.116, 5.123, 19.843], [-9.544, 3.051, 23.357], [-9.548, 3.05, 20.918], [-9.541, 5.113, 24.436], [-9.537, 5.11, 19.836], [-11.326, 6.145, 23.356], [-11.323, 6.144, 20.917], [-11.334, 8.209, 24.432], [-11.323, 8.204, 19.841], [-13.116, 9.243, 23.348], [-13.116, 9.243, 20.907], [-13.117, 11.305, 24.427], [-13.115, 11.306, 19.829], [-7.752, 6.142, 23.36], [-7.749, 6.135, 20.922], [-7.752, 8.207, 24.436], [-7.744, 8.206, 19.867], [-9.542, 9.239, 23.365], [-9.543, 9.234, 20.93], [-9.546, 11.307, 24.435], [-9.545, 11.298, 19.862], [-11.332, 12.342, 23.355], [-11.337, 12.342, 20.916], [-11.328, 14.404, 24.435], [-11.333, 14.406, 19.836], [-4.174, 6.146, 23.351], [-4.172, 6.146, 20.911], [-4.17, 8.208, 24.433], [-4.171, 8.222, 19.852], [-5.962, 9.243, 23.37], [-5.958, 9.243, 20.937], [-5.963, 11.312, 24.436], [-5.97, 11.313, 19.874], [-7.757, 12.343, 23.368], [-7.763, 12.344, 20.934], [-7.754, 14.411, 24.435], [-7.764, 14.402, 19.847], [-4.174, 12.344, 23.36], [-4.172, 12.35, 20.924], [-4.177, 14.411, 24.428], [-4.183, 14.408, 19.837], [-5.967, 15.438, 23.352], [-5.969, 15.438, 20.912], [-5.96, 17.501, 24.43], [-5.961, 17.502, 19.836], [-0.004, 0.001, 16.417], [-0.823, 3.341, 16.403], [-3.3, 0.939, 16.404], [-5.779, -1.444, 16.372], [-8.259, -3.806, 16.379], [-1.653, 6.667, 16.411], [-4.13, 4.28, 16.411], [-6.592, 1.891, 16.398], [-9.067, -0.477, 16.384], [-2.484, 9.99, 16.409], [-4.969, 7.615, 16.391], [-7.434, 5.238, 16.409], [-9.898, 2.852, 16.419], [-1.372, 1.422, 14.841], [-2.2, 4.757, 14.84], [-4.668, 2.37, 14.834], [-7.144, -0.009, 14.812], [-9.628, -2.384, 14.816], [-3.027, 8.085, 14.836], [-5.503, 5.703, 14.834], [-7.972, 3.325, 14.844], [-10.45, 0.948, 14.838], [-3.844, -0.968, 14.826], [-6.328, -3.348, 14.808], [-8.805, 6.662, 14.835], [-0.548, 10.471, 14.854], [-1.918, -0.484, 13.277], [-2.749, 2.854, 13.275], [-5.218, 0.472, 13.261], [-7.707, -1.91, 13.249], [-10.186, -4.296, 13.268], [-3.581, 6.184, 13.273], [-6.055, 3.801, 13.274], [-8.532, 1.432, 13.269], [-0.284, 5.245, 13.268], [-4.396, 9.517, 13.26], [-6.886, 7.129, 13.262], [-9.359, 4.754, 13.281], [-1.102, 8.574, 13.28], [0.0, 0.0, 10.182], [-0.825, 3.335, 10.182], [-3.301, 0.953, 10.182], [-5.776, -1.429, 10.182], [-8.252, -3.812, 10.182], [-1.65, 6.67, 10.182], [-4.126, 4.288, 10.182], [-6.602, 1.906, 10.182], [-9.077, -0.476, 10.182], [-2.476, 10.005, 10.182], [-4.951, 7.623, 10.182], [-7.427, 5.241, 10.182], [-9.903, 2.859, 10.182], [-1.375, 1.429, 8.621], [-2.201, 4.764, 8.621], [-4.676, 2.382, 8.621], [-7.152, 0.0, 8.621], [-9.628, -2.382, 8.621], [-3.026, 8.099, 8.621], [-5.501, 5.717, 8.621], [-7.977, 3.335, 8.621], [-10.453, 0.953, 8.621], [-3.851, -0.953, 8.621], [-6.327, -3.335, 8.621], [-8.802, 6.67, 8.621], [-0.55, 10.482, 8.621], [-1.926, -0.476, 7.051], [-2.751, 2.859, 7.051], [-5.226, 0.476, 7.051], [-7.702, -1.906, 7.051], [-10.178, -4.288, 7.051], [-3.576, 6.194, 7.051], [-6.052, 3.812, 7.051], [-8.527, 1.429, 7.051], [-0.275, 5.241, 7.051], [-4.401, 9.529, 7.051], [-6.877, 7.147, 7.051], [-9.352, 4.764, 7.051], [-1.1, 8.576, 7.051]]}}], "run_times": ["starting structure from the learned potential PET-MAD, 2 runs (10 to 126 atoms): 29 to 51 s each on 16 vCPUs (AMD EPYC).", "r²SCAN+rVV10 relaxation in our DFT code (10 atoms): 24 s on 16 vCPUs (AMD EPYC).", "r²SCAN+rVV10 single point in our DFT code (10 atoms): 21 s on 16 vCPUs (AMD EPYC).", "r²SCAN+rVV10 single points on the whole and its two parts in our DFT code (10 atoms): 25 s on 16 vCPUs (AMD EPYC).", "r²SCAN+rVV10 relaxation in our DFT code (126 atoms): 2,172 s on 60 vCPUs (Intel Xeon).", "r²SCAN+rVV10 single point in our DFT code (126 atoms): 734 s on 60 vCPUs (Intel Xeon).", "r²SCAN+rVV10 single points on the whole and its two parts in our DFT code (126 atoms): 304 s on 60 vCPUs (AMD EPYC)."]}